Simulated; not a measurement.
{"formula": "Ba2RhCu", "space_group": "Amm2", "property": "electric field gradients and quadrupole couplings", "method": {"name": "r²SCAN", "program": "dft", "known_error": "In our tests on 74 crystals, 83 quadrupole couplings of various elements lay typically 10% from the measured ones, and within 25% four times in five, though small ones can be far off."}, "notes": ["The gradients are for atoms at rest. Vzz is the tensor's principal value of largest size. A coupling is the size of eQVzz/h, for the isotope's tabulated quadrupole moment Q (Stone, IAEA, INDC(NDS)-0833, 2021). A site's number counts its element's sites in the structure's order."], "caution": "Some of these results are doubtful; see the notes after them.", "values": {"sites": {"Ba1": {"Vzz_1e21_V_per_m2": -3.52, "asymmetry": 0.75, "isotope": "137Ba", "quadrupole_coupling_size_MHz": 20.1, "highest_NQR_line_MHz": 10.9}, "Ba2": {"Vzz_1e21_V_per_m2": -7.79, "asymmetry": 0.12, "isotope": "137Ba", "quadrupole_coupling_size_MHz": 44.5, "highest_NQR_line_MHz": 22.3}, "Rh": {"Vzz_1e21_V_per_m2": 6.19, "asymmetry": 0.91}, "Cu": {"Vzz_1e21_V_per_m2": -5.7, "asymmetry": 0.35, "Vzz_axis": "along a", "isotope": "63Cu", "quadrupole_coupling_size_MHz": 30.3, "highest_NQR_line_MHz": 15.5}}}, "structure": {"cell": {"a": 4.64, "b": 4.651, "c": 11.14}, "sites": [["Ba", "2a", 0, 0, 0], ["Ba", "2b", 0.5, 0, 0.2839], ["Rh", "2a", 0, 0, 0.6756], ["Cu", "2b", 0.5, 0, 0.5946]], "relaxed_in": "r²SCAN", "starting_structure": "a calculated one from the Alexandria database"}, "ground_state": {"method": "r²SCAN", "program": "dft", "energy_above_hull_meV_per_atom": 56, "magnetic_order": "none"}, "notes_on_the_results": {"notes": ["By Löwdin's projections, Cu's d orbitals hold 9.74 electrons, and dxy + dx²−y² − (dxz + dyz)/2 − dz² is +0.04, with z along the axis of Vzz. These counts move charge from anions to cations, so they compare only between sites with like neighbours, and to about 0.03 electron. A positive imbalance makes Vzz more positive, but uneven p orbitals, which aren't counted, often outweigh it.", "At Ba1, Ba2 and Rh, a coarser mesh of k-points may change the gradient by up to a quarter, or by 0.04 × 10²¹ V/m² where it is small.", "Where the asymmetry is near 1, Vzz's sign and axis say little.", "The remaining notes are on the crystal's structure and ground state.", "The crystal lies 56 meV per atom above another structure of this formula, one from OQMD in space group P6_3/mmc."]}, "run_times": {"this_property": ["r²SCAN single point with electric field gradients, 2 runs (4 atoms): 13 s (3,600 k-points) and 96 s (8,400 k-points) on 16 vCPUs.", "r²SCAN single point (4 atoms, 1,728 k-points): 1.9 min on 4 vCPUs (Intel Xeon).", "Together these used 37 vCPU-minutes."]}}